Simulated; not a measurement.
{"formula": "Ba2GdInSe5", "space_group": "Cmc2_1", "property": "magnetic order and moments", "units": {"net spin moment": "μB per formula unit", "spin moment of Gd": "μB"}, "notes": ["An atom's calculated moment is the spin within a sphere whose radius is about 0.4 of its shortest bond. That isn't what is measured: in an ionic crystal it leaves out part of the ion's spin, a tenth in one test. So no difference from a measured moment is worked out.", "The measured volume is a single paper's, mostly at room temperature, and other papers' can differ from it by 1 or 2%.", "A ground state's magnetic order is among collinear orders.", "A ground state's net spin moment is of the spins alone.", "A ground state's spin moment of Gd is of the spin within an atomic sphere.", "A hybrid's magnetic order is among a few collinear orders from r²SCAN's search.", "The starting structure is a measured one from the Crystallography Open Database, with 18 atoms in the primitive cell.", "Each ground state has the lowest of a few collinear magnetic orders, which needn't be the real crystal's.", "A method without structure_from relaxed the crystal itself. Its time sums all of its runs on this crystal, with any search of magnetic orders. A method with structure_from starts from that ground state, whose runs its time leaves out, and so does one with relaxed_again_from, which then relaxes the crystal by its own method. Runs on elements and free atoms, which many crystals share, are mostly left out too. Machines differ, so like runs' times can differ severalfold. K-points are counted before symmetry."], "calculated": {"the local density approximation": [{"method": "LDA", "program": "our DFT code", "qualified_as": {"net spin moment": "in its own antiferromagnetic order"}, "values": {"magnetic order": "antiferromagnetic", "net spin moment": 0.0, "spin moment of Gd": 6.86}, "volume_above_measured_percent": -5.3, "vCPU_hours": 2.2, "longest_run": "Our DFT code, LDA single point with band energies (36 atoms, 40 k-points, bands at 78 k-points, spin-polarised): 3.0 min on 16 vCPUs (AMD EPYC)"}], "GGAs": [{"method": "AM05", "program": "VASP 6.6.1", "qualified_as": {"magnetic order": "undecided", "net spin moment": "in its own antiferromagnetic order"}, "values": {"magnetic order": "antiferromagnetic", "net spin moment": 0.0, "spin moment of Gd": 6.88}, "volume_above_measured_percent": 0.3}, {"method": "BLYP", "program": "our DFT code", "qualified_as": {"net spin moment": "in its own antiferromagnetic order"}, "values": {"magnetic order": "antiferromagnetic", "net spin moment": 0.0, "spin moment of Gd": 6.88}, "volume_above_measured_percent": 12.6, "vCPU_hours": 2.1, "longest_run": "Our DFT code, BLYP single point with band energies (36 atoms, 40 k-points, bands at 34 k-points, spin-polarised): 2.5 min on 16 vCPUs (AMD EPYC)"}, {"method": "PBE", "program": "VASP 6.6.1", "qualified_as": {"magnetic order": "undecided", "net spin moment": "in its own antiferromagnetic order"}, "values": {"magnetic order": "antiferromagnetic", "net spin moment": 0.0, "spin moment of Gd": 6.89}, "volume_above_measured_percent": 4.9}, {"method": "PBE", "program": "our DFT code", "qualified_as": {"net spin moment": "in its own antiferromagnetic order"}, "values": {"magnetic order": "antiferromagnetic", "net spin moment": 0.0, "spin moment of Gd": 6.89}, "volume_above_measured_percent": 4.8, "vCPU_hours": 1.9, "longest_run": "Our DFT code, PBE single point with band energies (36 atoms, 40 k-points, bands at 64 k-points, spin-polarised): 3.2 min on 16 vCPUs (AMD EPYC)"}, {"method": "PBEsol", "program": "our DFT code", "qualified_as": {"net spin moment": "in its own antiferromagnetic order"}, "values": {"magnetic order": "antiferromagnetic", "net spin moment": 0.0, "spin moment of Gd": 6.88}, "volume_above_measured_percent": -1.8, "vCPU_hours": 3.1, "longest_run": "Our DFT code, PBEsol single point with band energies (36 atoms, 40 k-points, bands at 55 k-points, spin-polarised): 5.3 min on 16 vCPUs (Intel Xeon)"}, {"method": "PBEsol", "program": "VASP 6.6.1", "qualified_as": {"magnetic order": "undecided", "net spin moment": "in its own antiferromagnetic order"}, "values": {"magnetic order": "antiferromagnetic", "net spin moment": 0.0, "spin moment of Gd": 6.88}, "volume_above_measured_percent": -1.7}, {"method": "revPBE", "program": "our DFT code", "qualified_as": {"net spin moment": "in its own antiferromagnetic order"}, "values": {"magnetic order": "antiferromagnetic", "net spin moment": 0.0, "spin moment of Gd": 6.89}, "volume_above_measured_percent": 8.9, "vCPU_hours": 2.3, "longest_run": "Our DFT code, revPBE single point with band energies (36 atoms, 40 k-points, bands at 34 k-points, spin-polarised): 2.4 min on 16 vCPUs (Intel Xeon)"}, {"method": "RPBE", "program": "our DFT code", "qualified_as": {"net spin moment": "in its own antiferromagnetic order"}, "values": {"magnetic order": "antiferromagnetic", "net spin moment": 0.0, "spin moment of Gd": 6.89}, "volume_above_measured_percent": 10.5, "vCPU_hours": 2.2, "longest_run": "Our DFT code, RPBE single point with band energies (36 atoms, 40 k-points, bands at 34 k-points, spin-polarised): 3.3 min on 16 vCPUs (Intel Xeon)"}], "GGAs with dispersion forces": [{"method": "BEEF-vdW", "program": "VASP 6.6.1", "qualified_as": {"magnetic order": "undecided", "net spin moment": "in its own antiferromagnetic order"}, "values": {"magnetic order": "antiferromagnetic", "net spin moment": 0.0, "spin moment of Gd": 6.89}, "volume_above_measured_percent": 7.2}, {"method": "optB86b-vdW", "program": "VASP 6.6.1", "qualified_as": {"magnetic order": "undecided", "net spin moment": "in its own antiferromagnetic order"}, "values": {"magnetic order": "antiferromagnetic", "net spin moment": 0.0, "spin moment of Gd": 6.89}, "volume_above_measured_percent": 0.7}, {"method": "optB88-vdW", "program": "VASP 6.6.1", "qualified_as": {"magnetic order": "undecided", "net spin moment": "in its own antiferromagnetic order"}, "values": {"magnetic order": "antiferromagnetic", "net spin moment": 0.0, "spin moment of Gd": 6.88}, "volume_above_measured_percent": 2.5}, {"method": "PBE+D3", "program": "our DFT code", "qualified_as": {"net spin moment": "in its own antiferromagnetic order"}, "values": {"magnetic order": "antiferromagnetic", "net spin moment": 0.0, "spin moment of Gd": 6.89}, "volume_above_measured_percent": -0.6, "vCPU_hours": 2.6, "longest_run": "Our DFT code, PBE+D3 single point with band energies (36 atoms, 40 k-points, bands at 55 k-points, spin-polarised): 4.2 min on 16 vCPUs (Intel Xeon)"}, {"method": "rev-vdW-DF2", "program": "VASP 6.6.1", "qualified_as": {"magnetic order": "undecided", "net spin moment": "in its own antiferromagnetic order"}, "values": {"magnetic order": "antiferromagnetic", "net spin moment": 0.0, "spin moment of Gd": 6.88}, "volume_above_measured_percent": 1.0}, {"method": "revPBE+D3", "program": "our DFT code", "qualified_as": {"net spin moment": "in its own antiferromagnetic order"}, "values": {"magnetic order": "antiferromagnetic", "net spin moment": 0.0, "spin moment of Gd": 6.89}, "volume_above_measured_percent": -1.7, "vCPU_hours": 2.2, "longest_run": "Our DFT code, revPBE+D3 single point with band energies (36 atoms, 40 k-points, bands at 55 k-points, spin-polarised): 3.0 min on 16 vCPUs (AMD EPYC)"}, {"method": "rVV10", "program": "VASP 6.6.1", "qualified_as": {"magnetic order": "undecided", "net spin moment": "in its own antiferromagnetic order"}, "values": {"magnetic order": "antiferromagnetic", "net spin moment": 0.0, "spin moment of Gd": 6.88}, "volume_above_measured_percent": 4.5}, {"method": "vdW-DF-cx", "program": "VASP 6.6.1", "qualified_as": {"magnetic order": "undecided", "net spin moment": "in its own antiferromagnetic order"}, "values": {"magnetic order": "antiferromagnetic", "net spin moment": 0.0, "spin moment of Gd": 6.89}, "volume_above_measured_percent": -1.2}, {"method": "vdW-DF2", "program": "VASP 6.6.1", "qualified_as": {"magnetic order": "undecided", "net spin moment": "in its own antiferromagnetic order"}, "caution": "Some of these results are doubtful; see the notes after them.", "values": {"magnetic order": "antiferromagnetic", "net spin moment": 0.0, "spin moment of Gd": 6.88}, "volume_above_measured_percent": 12.6, "notes_on_the_results": {"notes": ["The order that is lowest in the list has no final run to set against this one, so the pattern of the opposed spins is in doubt."]}}, {"method": "vdW-DF3-opt2", "program": "VASP 6.6.1", "qualified_as": {"magnetic order": "undecided", "net spin moment": "in its own antiferromagnetic order"}, "values": {"magnetic order": "antiferromagnetic", "net spin moment": 0.0, "spin moment of Gd": 6.88}, "volume_above_measured_percent": 0.1}], "meta-GGAs": [{"method": "LAK", "program": "VASP 6.6.1", "qualified_as": {"magnetic order": "undecided"}, "values": {"magnetic order": "ferromagnetic", "net spin moment": 7.0, "spin moment of Gd": 7.0}, "volume_above_measured_percent": 8.0}, {"method": "r²SCAN", "program": "our DFT code", "qualified_as": {"net spin moment": "in its own antiferromagnetic order"}, "values": {"magnetic order": "antiferromagnetic", "net spin moment": 0.0, "spin moment of Gd": 6.98}, "volume_above_measured_percent": 3.6, "vCPU_hours": 3.0, "longest_run": "Our DFT code, r²SCAN single point with band energies (36 atoms, 40 k-points, bands at 64 k-points, spin-polarised): 3.9 min on 16 vCPUs (AMD EPYC)"}, {"method": "r²SCAN", "program": "VASP 6.6.1", "qualified_as": {"magnetic order": "undecided"}, "values": {"magnetic order": "ferromagnetic", "net spin moment": 7.0, "spin moment of Gd": 6.98}, "volume_above_measured_percent": 3.7}, {"method": "r²SCAN", "program": "ABINIT 10.8.3", "qualified_as": {"magnetic order": "undecided"}, "values": {"magnetic order": "ferromagnetic", "net spin moment": 7.0, "spin moment of Gd": 6.98}, "volume_above_measured_percent": 4.4}, {"method": "r²SCAN+D3", "program": "our DFT code", "qualified_as": {"net spin moment": "in its own antiferromagnetic order"}, "values": {"magnetic order": "antiferromagnetic", "net spin moment": 0.0, "spin moment of Gd": 6.98}, "volume_above_measured_percent": 1.2, "vCPU_hours": 2.5, "longest_run": "Our DFT code, r²SCAN+D3 single point with band energies (36 atoms, 40 k-points, bands at 55 k-points, spin-polarised): 2.9 min on 16 vCPUs (AMD EPYC)"}, {"method": "r²SCAN+D4", "program": "our DFT code", "qualified_as": {"net spin moment": "in its own antiferromagnetic order"}, "values": {"magnetic order": "antiferromagnetic", "net spin moment": 0.0, "spin moment of Gd": 6.98}, "volume_above_measured_percent": 2.1, "vCPU_hours": 2.6, "longest_run": "Our DFT code, r²SCAN+D4 single point with band energies (36 atoms, 40 k-points, bands at 64 k-points, spin-polarised): 3.1 min on 16 vCPUs (AMD EPYC)"}, {"method": "r²SCAN+rVV10", "program": "our DFT code", "qualified_as": {"net spin moment": "in its own antiferromagnetic order"}, "values": {"magnetic order": "antiferromagnetic", "net spin moment": 0.0, "spin moment of Gd": 6.98}, "volume_above_measured_percent": 1.1, "vCPU_hours": 2.9, "longest_run": "Our DFT code, r²SCAN+rVV10 single point with band energies (36 atoms, 40 k-points, bands at 55 k-points, spin-polarised): 2.6 min on 16 vCPUs (AMD EPYC)"}], "hybrid functionals": [{"method": "B3LYP", "program": "our DFT code", "qualified_as": {"magnetic order": "undecided", "net spin moment": "in its own antiferromagnetic order"}, "values": {"magnetic order": "antiferromagnetic", "net spin moment": 0.0, "spin moment of Gd": 6.99}, "volume_above_measured_percent": 9.8, "vCPU_hours": 23, "longest_run": "Our DFT code, B3LYP single point (36 atoms, 6 k-points, spin-polarised): 20 min on 32 vCPUs (AMD EPYC)"}, {"method": "HSE06", "program": "our DFT code", "qualified_as": {"magnetic order": "undecided", "net spin moment": "in its own antiferromagnetic order"}, "values": {"magnetic order": "antiferromagnetic", "net spin moment": 0.0, "spin moment of Gd": 7.0}, "volume_above_measured_percent": 3.5, "vCPU_hours": 32, "longest_run": "Our DFT code, HSE06 single point (36 atoms, 6 k-points, spin-polarised): 25 min on 32 vCPUs (AMD EPYC)"}, {"method": "HSE06+D3", "program": "our DFT code", "qualified_as": {"magnetic order": "undecided", "net spin moment": "in its own antiferromagnetic order"}, "values": {"magnetic order": "antiferromagnetic", "net spin moment": 0.0, "spin moment of Gd": 7.0}, "volume_above_measured_percent": -3.5, "vCPU_hours": 27, "longest_run": "Our DFT code, HSE06+D3 single point (36 atoms, 6 k-points, spin-polarised): 25 min on 32 vCPUs (AMD EPYC)"}, {"method": "HSEsol", "program": "our DFT code", "qualified_as": {"magnetic order": "undecided", "net spin moment": "in its own antiferromagnetic order"}, "values": {"magnetic order": "antiferromagnetic", "net spin moment": 0.0, "spin moment of Gd": 7.0}, "volume_above_measured_percent": -0.9, "vCPU_hours": 125, "longest_run": "Our DFT code, HSEsol relaxation (36 atoms, 6 k-points, spin-polarised, 7 steps): 2.1 h on 32 vCPUs (AMD EPYC)"}, {"method": "PBE0", "program": "our DFT code", "qualified_as": {"magnetic order": "undecided", "net spin moment": "in its own antiferromagnetic order"}, "values": {"magnetic order": "antiferromagnetic", "net spin moment": 0.0, "spin moment of Gd": 7.0}, "volume_above_measured_percent": 3.4, "vCPU_hours": 20, "longest_run": "Our DFT code, PBE0 single point (36 atoms, 6 k-points, spin-polarised): 17 min on 32 vCPUs (AMD EPYC)"}, {"method": "r²SCAN0", "program": "our DFT code", "qualified_as": {"magnetic order": "undecided", "net spin moment": "in its own antiferromagnetic order"}, "values": {"magnetic order": "antiferromagnetic", "net spin moment": 0.0, "spin moment of Gd": 7.02}, "volume_above_measured_percent": 3.1, "vCPU_hours": 20, "longest_run": "Our DFT code, r²SCAN0 single point (36 atoms, 6 k-points, spin-polarised): 17 min on 32 vCPUs (AMD EPYC)"}, {"method": "r²SCANh", "program": "our DFT code", "qualified_as": {"magnetic order": "undecided", "net spin moment": "in its own antiferromagnetic order"}, "values": {"magnetic order": "antiferromagnetic", "net spin moment": 0.0, "spin moment of Gd": 7.01}, "volume_above_measured_percent": 3.4, "vCPU_hours": 34, "longest_run": "Our DFT code, r²SCANh single point (36 atoms, 6 k-points, spin-polarised): 37 min on 32 vCPUs (Intel Xeon)"}]}, "without_a_value": [{"methods": ["SCAN in VASP"], "why": "Our set-up doesn't run it."}, {"methods": ["revTPSS in VASP"], "why": "Our set-up doesn't run it."}, {"methods": ["MS2 in VASP"], "why": "Our set-up doesn't run it."}, {"methods": ["r²SCAN-L in VASP"], "why": "Our set-up doesn't run it."}, {"methods": ["OFR2 in VASP"], "why": "Our set-up doesn't run it."}, {"methods": ["linear response for U and V", "linear response for U and V in r²SCAN"], "why": "Our set-up doesn't run it: Linear response is set up here to give a U to the d shells of Sc to Cu, Y to Ag and Hf to Au, and this crystal has none of those."}]}